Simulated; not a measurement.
{"formula": "Sr2AuGa2", "space_group": "C2/m", "property": "Bader charges", "method": {"name": "r²SCAN, with Bader's analysis of the density", "program": "our DFT code", "known_error": "In our tests on over 100 crystals, our DFT code's and VASP's mean charges of an element differed by 0.01 e in the median, and by about 0.3 e at most, in perchlorates, where our DFT code's match a calculation with all the electrons."}, "notes": ["Sites are numbered by element in the order of the structure's list, and are given only where an element's atoms differ by 0.05 e or more.", "A Bader charge is not an oxidation state: in a salt it's usually smaller, and in an alloy it also counts how the atoms share the space.", "Our own script averages the atoms' charges, and gives any maximum of the density on a bond between two like atoms of a non-metal or metalloid to those atoms.", "Electrons between the atoms, as in an electride, count as an atom's unless the density has a maximum there.", "The values leave out spin–orbit coupling."], "values": {"mean_charges_e": {"Sr": 1.36, "Au": -1.27, "Ga": -0.72}, "charges_of_unlike_sites_e": {"Sr1": 1.31, "Sr2": 1.4, "Ga1": -0.41, "Ga2": -1.03}, "mean_basin_volumes_Å3": {"Sr": 21.4, "Au": 33.1, "Ga": 31.1}}, "structure": {"cell": {"a": 11.552, "b": 4.58, "c": 11.585, "beta": 115.65}, "sites": [["Sr", "4i", 0.0971, 0, 0.3883], ["Sr", "4i", 0.2928, 0, 0.8511], ["Au", "4i", 0.4296, 0, 0.1799], ["Ga", "4i", 0.044, 0, 0.921], ["Ga", "4i", 0.3948, 0, 0.3934]], "relaxed_in": "r²SCAN", "starting_structure": "a calculated one from the Alexandria database"}, "ground_state": {"method": "r²SCAN", "program": "our DFT code", "energy_above_hull_meV_per_atom": 82, "magnetic_order": "none"}, "run_times": {"this_property": ["Our DFT code, r²SCAN single point with Bader charges (10 atoms, 384 k-points): 23 s on 16 vCPUs (AMD EPYC)."]}}